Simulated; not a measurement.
{"reaction": "HfCl4(NH3) → HfCl4 + NH3", "what": "Loss of NH3 from amminetetrachlorohafnium as a neutral molecule, in the gas", "ligands": {"NH3": "ammine"}, "about": "Each species is calculated as one uncharged molecule in vacuum, in its lowest form found, whatever its form in a real solid, liquid or vapour. Molecules are chosen to fill series, and some have never been made.", "series": ["Loss of NH3 from MCl4(NH3) as a neutral molecule, in the gas", "Loss of L from HfCl4L as a neutral molecule, in the gas", "Loss of NH3 from Hf(NH3)Z4 as a neutral molecule, in the gas"], "method": {"program": "The DFT code, in Gaussian basis sets, with all electrons and scalar relativity (X2C).", "structures": "Shapes, conformers and spins were searched with the learned potential OrbMol-v2. The lowest few of each spin were then relaxed in PBE0-D3(BJ), which also gave the harmonic vibrations. That used x2c-TZVPPall on C and H, and the energies' basis on other atoms.", "energies": "Single points on those structures, each with a search for lower electronic states, in x2c-TZVPPall (quadruple zeta from K on) with added diffuse functions, and with no counterpoise correction. Open shells are unrestricted, and so is a singlet where that lowers it. Each species has the spin that is lowest in ωB97M-V, which is the main method. ωB97M(2) is a double hybrid.", "CCSD(T)": "On restricted Hartree–Fock orbitals, in x2c-TZVPPall, plus MP2's change on going to x2c-QZVPPall with added diffuse functions. Hf to Hg instead have cc-pwCVTZ-PP and cc-pwCVQZ-PP, with core potentials. The valence is correlated, with any shells just under it, and the rest is frozen. It isn't extrapolated to a complete basis.", "thermal_terms": "An ideal gas at 1 bar, of rigid rotors with PBE0-D3(BJ)'s unscaled harmonic vibrations. The entropy of modes under about 100 cm⁻¹ is damped by Grimme's formula. Only one conformer counts, so entropies and free energies of floppy molecules are rough. All the methods share these terms, and the spin–orbit shift.", "charges_and_bond_orders": "Intrinsic charges and spin populations come from the DFT code's own form of intrinsic atomic orbitals, and bond orders are Wiberg–Mayer indices in similar orbitals.", "spin_orbit_coupling": "Its shift is that of self-consistent two-component PBE0, in a triple-zeta basis with spin–orbit core potentials on heavy atoms. A light degenerate radical has its first-order lowering instead, and a free F, Cl or Br atom has its hydride's shift plus that lowering (an atom's from the DFT code's built-in PBE atom)."}, "check_against_measurements": "This reaction counts as unchecked, as the check had too few cases like it. On 25 measured binding enthalpies of neutral ligands (mostly CO on transition metals, and amines and ethers on group 13), ωB97M-V is off by a mean of 13 kJ/mol (12%), and misses the marks that were set beforehand.", "check_of_the_search": "Of 139 random reactions that were searched again, with 2.5 times the effort and other random starts, 0 of 263 species and 2 of 32 saddles came out over 4 kJ/mol lower. The largest fall in a barrier was 41 kJ/mol (13%). The reaction enthalpies moved by a mean of 0.1 kJ/mol (0.04%). That leaves out 1 whose repeat hadn't ended.", "products_less_reactants": {"enthalpy_at_298_K_kJ_per_mol": {"ωB97M-V": 96.1, "PBE0-D3(BJ)": 93.2, "r²SCAN-D4": 92.0, "ωB97M(2)": 96.5, "CCSD(T)": 94.8}, "agreement": "The 5 values agree on its sign. They span 5 kJ/mol, or 5% of ωB97M-V's.", "its_parts_kJ_per_mol": {"ωB97M-V electronic energy": 105.4, "spin–orbit shift": -0.2, "PBE0-D3(BJ) zero-point energy": -11.7, "heating to 298 K": 2.6}, "PBE0-D3(BJ)_entropy_at_298_K_J_per_mol_K": 133, "ωB97M-V_Gibbs_energy_at_1_bar_kJ_per_mol": {"298 K": 56, "500 K": 29, "700 K": 2}, "D3(BJ)_dispersion's_part_of_PBE0's_value_kJ_per_mol": 10.7}, "the_broken_bond_in_PBE0-D3(BJ)": {"ligand": "NH3", "distances_Å": {"Hf–N": 2.39}, "bond_order": 0.35, "relaxed_force_constant_N_per_m": 91, "ligand's_intrinsic_charge_e": 0.2, "ligand's_Bader_charge_e": 0.08, "electronic_energy_to_part_the_unrelaxed_fragments_kJ_per_mol": 131, "their_relaxation_afterwards_kJ_per_mol": {"the rest": -28, "the ligand": 0}}, "ceilings_on_the_rate": {"method": "A rough ceiling, as no path was searched: the equilibrium constant, times the rate at which the two products would rejoin if every collision of hard spheres 5 Å across did so, and at most kT/h. A barrier to rejoining, a change of spin or the need to line up makes the real rate lower, perhaps by powers of ten. It's the forward rate alone, in the high-pressure limit, so a small molecule at a reactor's pressure can be far slower, and a surface far faster. The rates aren't checked against measurements, and an error of 10 kJ/mol changes one 8-fold at 300 °C. The methods share their entropies, whose error can be tenfold too, and isn't in the spread.", "200 °C": {"log10_of_the_rate_per_s": {"ωB97M-V": 6.4, "PBE0-D3(BJ)": 6.7, "r²SCAN-D4": 6.8, "ωB97M(2)": 6.3, "CCSD(T)": 6.5}, "spread_across_methods_in_powers_of_ten": 0.5, "in_ωB97M-V": {"set_by": "the products' parting", "ΔH_kJ_per_mol": 94, "log10_of_the_prefactor_of_exp(−ΔH/RT)_per_s": 16.8}}, "300 °C": {"log10_of_the_rate_per_s": {"ωB97M-V": 8.2, "PBE0-D3(BJ)": 8.4, "r²SCAN-D4": 8.6, "ωB97M(2)": 8.1, "CCSD(T)": 8.3}, "spread_across_methods_in_powers_of_ten": 0.4, "in_ωB97M-V": {"set_by": "the products' parting", "ΔH_kJ_per_mol": 93, "log10_of_the_prefactor_of_exp(−ΔH/RT)_per_s": 16.7}}, "400 °C": {"log10_of_the_rate_per_s": {"ωB97M-V": 9.4, "PBE0-D3(BJ)": 9.7, "r²SCAN-D4": 9.8, "ωB97M(2)": 9.4, "CCSD(T)": 9.5}, "spread_across_methods_in_powers_of_ten": 0.4, "in_ωB97M-V": {"set_by": "the products' parting", "ΔH_kJ_per_mol": 92, "log10_of_the_prefactor_of_exp(−ΔH/RT)_per_s": 16.6}}}, "species": [{"species": "HfCl4(NH3)", "name": "amminetetrachlorohafnium", "formula": "H3Cl4HfN", "spin": "singlet", "starts_relaxed": {"by the learned potential": 32, "by DFT, until clearly higher": 3}, "in_PBE0-D3(BJ)": {"bonds_to_the_centre": [{"ligand": "Cl", "count": 4, "distances_Å": {"Hf–Cl": 2.342}, "bond_order": 0.98, "relaxed_force_constant_N_per_m": 211, "ligand's_intrinsic_charge_e": -0.36}, {"ligand": "NH3", "count": 1, "distances_Å": {"Hf–N": 2.39}, "bond_order": 0.35, "relaxed_force_constant_N_per_m": 91, "ligand's_intrinsic_charge_e": 0.2}], "angles_degrees": {"Cl–Hf–Cl": [99, 117, 118], "Cl–Hf–N": [81, 180]}, "centre's_charge_e": {"intrinsic": 1.23, "Bader": 2.48}, "dipole_moment_D": 5.49, "highest_filled_level_eV": -8.86, "orbital_gap_eV": 7.17, "zero_point_energy_kJ_per_mol": 114.8, "entropy_at_298_K_J_per_mol_K": 427, "strongest_harmonic_infrared_bands_[cm⁻¹,km/mol]": [[358, 71], [369, 210], [611, 62], [1240, 195], [3614, 59]], "atoms_Å": "Hf 0.000 0.000 0.000; Cl 1.507 -0.823 -1.593; Cl -1.074 1.604 -1.309; Cl -1.849 -1.336 0.535; Cl 0.852 1.408 1.667; N 1.104 -1.640 1.342; H 0.726 -1.657 2.283; H 0.996 -2.569 0.950; H 2.097 -1.449 1.413"}}, {"species": "HfCl4", "name": "hafnium tetrachloride", "formula": "Cl4Hf", "spin": "singlet", "starts_relaxed": {"by the learned potential": 16, "by DFT, until clearly higher": 3}, "in_PBE0-D3(BJ)": {"bonds_to_the_centre": [{"ligand": "Cl", "count": 4, "distances_Å": {"Hf–Cl": 2.302}, "bond_order": 1.08, "relaxed_force_constant_N_per_m": 263, "ligand's_intrinsic_charge_e": -0.31}], "angles_degrees": {"Cl–Hf–Cl": [109, 110]}, "centre's_charge_e": {"intrinsic": 1.23, "Bader": 2.42}, "dipole_moment_D": 0.0, "highest_filled_level_eV": -9.7, "orbital_gap_eV": 7.6, "zero_point_energy_kJ_per_mol": 12.5, "entropy_at_298_K_J_per_mol_K": 368, "strongest_harmonic_infrared_bands_[cm⁻¹,km/mol]": [[103, 8], [397, 250]], "atoms_Å": "Hf 0.000 0.000 0.000; Cl 0.549 -2.233 0.125; Cl 0.094 0.694 -2.193; Cl 1.488 1.227 1.257; Cl -2.131 0.312 0.813"}}, {"species": "NH3", "name": "ammonia", "formula": "H3N", "smiles": "N", "spin": "singlet"}], "run_times": ["search over shapes, conformers and spins, with the learned potential OrbMol-v2, 3 runs (4 to 9 atoms): 11 to 38 s each on 4 vCPUs (AMD EPYC).", "PBE0-D3(BJ) relaxations and vibrations, in the DFT code (9 atoms): 349 s on 8 vCPUs (AMD EPYC).", "single points in four functionals, with PBE0's charges and bond orders, in the DFT code (9 atoms): 92 s on 8 vCPUs (AMD EPYC).", "PBE0-D3(BJ) relaxations and vibrations, in the DFT code, 2 runs (4 to 5 atoms): 7 to 268 s each on 4 vCPUs (AMD EPYC).", "single points in four functionals, with PBE0's charges and bond orders, in the DFT code, 2 runs (4 to 5 atoms): 15 to 47 s each on 4 vCPUs (AMD EPYC).", "PBE0 single points without and with spin–orbit coupling, in the DFT code, 3 runs (4 to 9 atoms): 3 to 20 s each on 4 vCPUs (AMD EPYC).", "CCSD(T) in a triple-zeta basis, and MP2 in a quadruple-zeta one, in the DFT code, 2 runs (5 to 9 atoms): 23 to 87 s each on 16 vCPUs (AMD EPYC).", "CCSD(T) in a triple-zeta basis, and MP2 in a quadruple-zeta one, in the DFT code (4 atoms): 3 s on 4 vCPUs (AMD EPYC).", "PBE0-D3(BJ) single points of the two unrelaxed fragments, in the DFT code (5 atoms): 17 s on 4 vCPUs (AMD EPYC)."]}